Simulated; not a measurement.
{"formula": "CsYCuBr6", "space_group": "P1", "property": "relaxed structure and formation energy", "method": {"name": "r²SCAN+U+rVV10 (U = 3 eV on Cu)", "program": "dft", "known_error": "On oxides, oxysalts and halides of mono- and divalent Cu in our tests, each left out of the fit of its elements' energies, it missed measured formation enthalpies by 0.02 eV per atom on average. Its competing phases and elements may have used any of our builds. Put on one zero, their energies agreed within 0.13 meV per atom in nine of ten, but about one magnetic run in fifty ended in another state."}, "notes": ["The hull is built from a list of measured and predicted phases of these elements, in the same method. Most of those were relaxed by a learned potential and then loosely by DFT, which in a few left the potential's cell as it was.", "The energies of the metals with a U, and of O₂, F₂ and Cl₂, each have a shift that is fitted to measured formation enthalpies.", "A label such as Br1 counts that element's sites, in the structure's order.", "Our list of phases has no other structure of this formula, so none was compared.", "In our tests on five chlorides and bromides, the gap in r²SCAN with a U was up to 1.5 eV too narrow.", "r²SCAN+U+rVV10 can choose the wrong magnetic order, or give one to a crystal that really has none."], "caution": "Some of these results are doubtful; see the notes after them.", "structure": {"cell": {"a": 6.67, "b": 6.615, "c": 7.088, "alpha": 93.51, "beta": 101.38, "gamma": 103.1}, "sites": [["Cs", "1a", 0, 0, 0], ["Y", "1a", 0.4621, 0.5642, 0.5366], ["Cu", "1a", 0.8651, 0.286, 0.4269], ["Br", "1a", 0.0833, 0.5618, 0.2783], ["Br", "1a", 0.1885, 0.1846, 0.5788], ["Br", "1a", 0.4206, 0.7892, 0.8482], ["Br", "1a", 0.5517, 0.3436, 0.2135], ["Br", "1a", 0.6849, 0.9043, 0.3907], ["Br", "1a", 0.8027, 0.4417, 0.7445]], "relaxed_in": "r²SCAN+U+rVV10 (U = 3 eV on Cu)", "before_relaxation": {"source": "a calculated one from the Alexandria database", "space_group": "P1", "cell": {"a": 6.893, "b": 7.048, "c": 8.041, "alpha": 92.63, "beta": 95.9, "gamma": 112.82}, "sites": [["Cs", "1a", 0, 0, 0], ["Y", "1a", 0.3887, 0.6558, 0.5109], ["Cu", "1a", 0.7605, 0.339, 0.4627], ["Br", "1a", 0.0436, 0.5955, 0.2721], ["Br", "1a", 0.0672, 0.3202, 0.639], ["Br", "1a", 0.431, 0.9275, 0.7749], ["Br", "1a", 0.4717, 0.3784, 0.28], ["Br", "1a", 0.6543, 0.9764, 0.3333], ["Br", "1a", 0.6974, 0.5461, 0.6948]]}}, "values": {"formation_energy_eV_per_atom": -1.539, "energy_above_hull_meV_per_atom": 56, "band_gap_eV": 0.87, "gap_is_direct": false, "least_direct_gap_eV": 1.02, "density_g_per_cm3": 4.28, "volume_Å3_per_atom": 32.97, "magnetic_order": "ferromagnetic", "kind_of_order_is_decided_in_this_method": false, "net_moment_μB_per_formula_unit": 1.0, "dimensions_of_bonding": 3, "is_polar": true, "nearest_neighbours_Å": {"Cu–Br": 2.45, "Y–Br": 2.68, "Cs–Br": 3.64}, "neighbours": {"Cs": "11 Br at 3.64 to 4.35 Å and 1 Cu at 3.83 Å [1 more Br at 4.57 Å]", "Y": "6 Br at 2.68 to 2.87 Å [YBr₆ octahedron, angles 76 to 100°]", "Cu": "5 Br at 2.45 to 2.57 Å", "Br1, Br2 and Br6": "1 Cu at 2.47 to 2.57 Å, 1 Y at 2.77 to 2.82 Å and 2 Cs at 3.64 to 4.07 Å", "Br3": "1 Y at 2.68 Å and 2 Cs at 3.71 Å", "Br4": "1 Cu at 2.45 Å, 1 Y at 2.87 Å and 1 Cs at 3.82 Å", "Br5": "1 Cu at 2.51 Å, 1 Y at 2.78 Å and 2 Cs at 3.79 and 4.35 Å"}, "shortest_distances_of_other_pairs_Å": {"Y–Cu": 3.76}, "lowest_mixture_of_other_formulas": [{"formula": "Cs3Y2Br9", "space_group": "R-3c", "share_of_atoms": 0.389, "formation_energy_eV_per_atom": -2.172, "structure_is_from": "the Materials Project"}, {"formula": "CuBr2", "space_group": "C2/m", "share_of_atoms": 0.333, "formation_energy_eV_per_atom": -0.451, "structure_is_from": "the Materials Project"}, {"formula": "CsY2Br7", "space_group": "Pnma", "share_of_atoms": 0.278, "formation_energy_eV_per_atom": -2.16, "structure_is_by_analogy": true}], "energy_above_that_mixture_meV_per_atom": 56}, "notes_on_the_results": {"notes": ["DFT reaches this structure both by itself and after a learned potential has taken the relaxation's first steps. No distortion of lower symmetry was looked for, except any that an order of spins or orbitals brings, so the crystal may be unstable against one.", "Another state ties with parallel spins, which are shown by convention.", "The lowest orders that were compared lie within 1 meV per magnetic atom of each other, so in this method the crystal would order only below about 10 K, if at all, unless other pairs of spins couple more strongly.", "The crystal's relaxation moved far from the starting structure.", "Through its 6 Br, Y shares edges with 2 Cu, and a corner with 1 Cu. Through its 5 Br, Cu shares edges with 2 Y, and a corner with 1 Y. That count leaves out Cs.", "The formation energy is relative to bcc Cs, hcp Y (ferromagnetic in r²SCAN+rVV10, unlike the real metal; the moments lower that metal by about 40 meV per Y atom), Cu's fitted energy and solid Br₂.", "The magnetic order is undecided, since the lowest states are too close to rank with confidence.", "The gap depends on the order: in r²SCAN+U+rVV10 and on the same k-points, another state, with opposed spins and no net moment, has a gap that is 0.09 eV wider.", "Occupations of the d shells' natural orbitals, out of 1 for each spin, with U = 3 eV on Cu: Cu, majority 1.00 × 5 and minority 1.00 × 3, 0.99, 0.57.", "The electrons with a U may settle in several states, and this is the lowest that a search found in this cell.", "The band gap runs from the top of the valence bands at a point near k = (0.16, 0.01, 0.3) in the majority spin to the bottom of the conduction bands at the zone-boundary point k = (0.5, −0.5, 0) in the other. The least direct gap within one spin lies at the zone-boundary point k = (0.5, −0.5, 0). Here k is in the reciprocal axes of the conventional cell."]}, "run_times": {"relaxation_and_ground_state": ["The learned potential PET-MAD, first guess at the structure, which DFT may not use (9 atoms): 13 s on 4 vCPUs (AMD EPYC).", "r²SCAN+U+rVV10 single point, 27 runs (spin-polarised): from 6 s (9 atoms, 36 k-points) to 60 s (9 atoms, 144 k-points) on 16 vCPUs, summing to 13 min.", "r²SCAN+U+rVV10 single point, 3 runs (9 atoms, light settings): from 20 s to 25 s (both of those: 18 k-points, spin-polarised) on 4 vCPUs (Intel Xeon), summing to 69 s.", "r²SCAN+U+rVV10 search for the lowest filling of the orbitals, 3 runs (9 atoms, spin-polarised, light settings): from 37 s (8 k-points) to 51 s (12 k-points) on 4 vCPUs (Intel Xeon), summing to 2.1 min.", "r²SCAN+U+rVV10 relaxation, 4 runs (9 atoms, spin-polarised): from 10 s (72 k-points, 2 steps) to 74 s (36 k-points, 16 steps) on 16 vCPUs, summing to 2.5 min.", "r²SCAN+U+rVV10 single point with band energies, 2 runs (9 atoms, 144 k-points, spin-polarised): 44 s (bands at 45 k-points) and 48 s (bands at 199 k-points) on 16 vCPUs (Intel Xeon).", "Together these used 4.7 vCPU-hours."]}}